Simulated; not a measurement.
{"formula": "NbPt2", "space_group": "Immm", "property": "Bader charges", "method": {"name": "r²SCAN, with Bader's analysis of the density", "program": "our DFT code", "known_error": "In our tests on over 100 crystals, our DFT code's and VASP's mean charges of an element differed by 0.01 e in the median, and by about 0.3 e at most, in perchlorates, where our DFT code's match a calculation with all the electrons."}, "notes": ["A Bader charge is not an oxidation state: in a salt it's usually smaller, and in an alloy it also counts how the atoms share the space.", "Our own script averages the atoms' charges, and gives any maximum of the density on a bond between two like atoms of a non-metal or metalloid to those atoms.", "Electrons between the atoms, as in an electride, count as an atom's unless the density has a maximum there.", "The values leave out spin–orbit coupling."], "caution": "The crystal's structure or ground state is in some doubt; see the notes after the results.", "values": {"mean_charges_e": {"Nb": 1.45, "Pt": -0.72}, "mean_basin_volumes_Å3": {"Nb": 12.3, "Pt": 17.6}}, "structure": {"cell": {"a": 2.808, "b": 3.969, "c": 8.519}, "sites": [["Nb", "2a", 0, 0, 0], ["Pt", "4i", 0, 0, 0.3356]], "relaxed_in": "r²SCAN", "starting_structure": "a measured one from the Crystallography Open Database"}, "ground_state": {"method": "r²SCAN", "program": "our DFT code", "energy_above_hull_meV_per_atom": 0, "magnetic_order": "none"}, "notes_on_the_results": {"notes": ["The remaining notes are on the crystal's structure and ground state.", "Learned potentials relaxed some other structures of this formula and put them higher, and DFT didn't calculate them, so one may still be lower."]}, "run_times": {"this_property": ["Our DFT code, r²SCAN single point with Bader charges (3 atoms, 4,608 k-points): 11 s on 4 vCPUs (AMD EPYC)."]}}